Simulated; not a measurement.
{"formula": "Ti3Mn2Ge3", "space_group": "P6_3/mcm", "property": "magnetic ground state among collinear orders", "method": {"name": "r²SCAN", "program": "dft", "known_error": "On metals of V to Ni other than oxides and halides in our tests, it told rightly whether a magnet has a net moment or is an antiferromagnet in 82 of 96, made strong magnets' net moments 14% too large on average, and gave moments to 13 of 22 that have no magnetic order. Its competing phases and elements may have used any of our builds. Put on one zero, their energies agreed within 0.13 meV per atom in nine of ten, but about one magnetic run in fifty ended in another state."}, "notes": ["The moments are spins alone, and a site's is that within a sphere whose radius is about 0.4 of its atom's shortest bond.", "Plain r²SCAN's moments in the antiferromagnetic metals that we tested were about right where the measured ones are large, but 1 to 2 μB too high where those are about 2 μB or less. Plain r²SCAN also gives moments, small or large, to many metals that have no magnetic order."], "caution": "Some of these results are doubtful; see the notes after them.", "values": {"magnetic_order": "antiferromagnetic", "kind_of_order_is_decided_in_this_method": true, "net_moment_μB_per_formula_unit": 0.0, "site_moments_μB": {"Ti": [0.03, -0.03, 0.0], "Mn": [3.22, -3.22], "Ge": [0.04, -0.04, 0.0]}, "list_of_orders": [{"order": "the ground state's order (spins opposed in half of the Mn–Mn pairs at 2.54 Å and none at 4.25 Å)", "energy_meV_per_magnetic_atom": -10.4}, {"order": "parallel spins", "energy_meV_per_magnetic_atom": 0}, {"order": "spins opposed in none of the Mn–Mn pairs at 2.54 Å and 1/3 at 4.25 Å", "energy_meV_per_magnetic_atom": 5.4}, {"order": "spins opposed in none of the Mn–Mn pairs at 2.54 Å and 2/3 at 4.25 Å", "energy_meV_per_magnetic_atom": 10.3}, {"order": "spins opposed in all of the Mn–Mn pairs at 2.54 Å and all at 4.25 Å", "energy_meV_per_magnetic_atom": 91}]}, "structure": {"cell": {"a": 7.384, "c": 5.142}, "sites": [["Ti", "6g", 0.2461, 0, 0.25], ["Mn", "4d", "1/3", "2/3", 0], ["Ge", "6g", 0.6044, 0, 0.25]], "relaxed_in": "r²SCAN", "starting_structure": "a calculated one from the Alexandria database"}, "ground_state": {"method": "r²SCAN", "program": "dft", "energy_above_hull_meV_per_atom": 83}, "notes_on_the_results": {"notes": ["By their coarse meshes of k-points, the list's energies can be several meV off.", "Spins are opposed in half of the Mn–Mn pairs at 2.57 Å. The spins form (001) layers 2.6 Å apart, two up and two down.", "This is the lowest state found from 14 collinear starts. The list's distances and energies, per Mn, are from rougher runs with fewer k-points, on the structure relaxed from parallel spins. With the two compared states relaxed and with the full k-points, this state lies 31 meV per Mn below parallel spins. The list leaves out further states, from +16.4 up.", "By our own fit to the orders' energies, the couplings compete. So a non-collinear order, which this search leaves out, is likely to be lower.", "In its magnetic order, a distortion shifts atoms by up to 0.01 Å, which is averaged out in the structure that is given."]}}